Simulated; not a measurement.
{"formula": "NbS2Cl2", "space_group": "C2/m", "property": "an insulator's optical gap, which is its quasiparticle gap less the exciton's binding", "method": {"name": "G₀W₀ with the Bethe–Salpeter equation, starting from the crystal as relaxed in r²SCAN+rVV10", "program": "dft", "as_run": ["Optical gap by G₀W₀ and the Bethe–Salpeter equation, in the DFT code, from r²SCAN's states on its structure from r²SCAN+rVV10. Spin–orbit coupling, phonons and the ions' screening are left out."], "by_quantity": ["optical gap: G₀W₀ and the Bethe–Salpeter equation, for the lowest exciton, which may be dark or indirect"], "in_general": "The lowest singlet exciton's binding energy is taken off G₀W₀'s gap from r²SCAN, which copper can make 1 eV too low. Spin–orbit coupling, phonons and the ions' screening are left out. The result missed 45 measured optical gaps above 3 eV by 0.4 eV on average, against HSE06's 0.8. It was 0.3 eV too high in d⁰ and f⁰ oxides under 5 eV, probably partly because our basis is incomplete, and averaged 0.3 too low above 5 eV. The DFT code calculates the quasiparticle levels and solves the equation. Our own scripts extrapolate both in k-points and basis, subtract the binding from the gap, and use the Wannier–Mott formula for an exciton that is too wide.", "caveats": ["No parameter was fitted to measurement, but r²SCAN is G₀W₀'s usual start here because it came nearest to measured gaps in tests, which may have included this crystal."]}, "notes": ["Optical gap by G₀W₀ and the Bethe–Salpeter equation, in the DFT code, from r²SCAN's states on its structure from r²SCAN+rVV10. Spin–orbit coupling, phonons and the ions' screening are left out."], "structure": {"cell": {"a": 6.258, "b": 11.107, "c": 6.666, "beta": 110.84}, "sites": [["Nb", "4g", 0, 0.129, 0], ["S", "4i", 0.1513, 0, 0.326], ["S", "4i", 0.3448, 0, 0.1413], ["Cl", "8j", 0.2235, 0.2075, 0.769]], "relaxed_in": "r²SCAN+rVV10", "starting_structure": "a measured one from the Crystallography Open Database"}, "values": {"optical_gap_by_G₀W₀_and_the_Bethe–Salpeter_equation_in_eV": 2.19, "energy_of_the_lowest_direct_exciton_by_G₀W₀_and_the_Bethe–Salpeter_equation_in_eV": 2.19, "excess_of_the_least_direct_gap_over_the_band_gap_by_G₀W₀_before_the_exciton_in_eV": 0, "binding_energy_of_the_exciton_that_the_optical_gap_counts_in_eV": 0.66, "band_gap_by_G₀W₀_before_the_exciton_in_eV": 2.85, "is_found_to_have_a_dark_or_weak_lowest_exciton_with_no_bright_line_within_0.4_eV_(counted_as_no_if_its_brightness_isn't_calculated)": true}, "notes_on_the_results": {"notes": ["Band gap by G₀W₀: 2.85 eV, direct, at the zone-boundary point k = (0, 1, 0.5). Other k-points, in another valley or along a flat band, lie so near an edge in energy that whether the gap is direct is too close to tell. Taken at face value, the valence band is 0.04 eV lower at a point near k = (0.25, 0.75, 0.3) than at the zone-boundary point k = (0, 1, 0.5). Here k is in the reciprocal axes of the conventional cell.", "On r²SCAN's bands, all moved by one shift, the equation binds the lowest singlet exciton by 0.69 eV below the least direct gap, with an electronic permittivity of 4.66 in the random-phase approximation, after numerical corrections to the 0.66 and 0.66 eV that meshes of 64 and 144 k-points give. On G₀W₀'s own levels, by a run on a coarse mesh, that becomes 0.66 eV.", "The lowest singlet is dark, with an oscillator strength under 0.0001 per nm³. It sets the optical gap all the same, since it can still absorb a little, by itself or with a phonon. No bright line lies below the direct gap.", "Optical gap: 2.19 eV, with a numerical error of about 0.07 eV."], "on_the_method": {"uncertainty_of_the_calculation": {"optical gap": "0.07 eV"}}}, "run_times": {"this_calculation": ["G₀W₀@r²SCAN quasiparticle energies with their ground state, 5 runs (10 atoms): from 13 s (3 k-points, 531 bands, 100 eV screening cutoff) to 36 s (3 k-points, 1,081 bands, 165 eV screening cutoff) on 4 vCPUs (AMD EPYC), summing to 1.8 min.", "G₀W₀@r²SCAN quasiparticle energies with their ground state (10 atoms, 3 k-points, 2,100 bands, 260 eV screening cutoff): 15 s on 16 vCPUs (AMD EPYC).", "r²SCAN+rVV10 single point with band energies (10 atoms, 45 k-points, bands at 12 k-points): 7 s on 4 vCPUs (AMD EPYC).", "r²SCAN single point, 2 runs (10 atoms): 6 s (45 k-points) and 11 s (180 k-points) on 4 vCPUs (AMD EPYC).", "r²SCAN single point with band energies, 2 runs (10 atoms): 5 s (45 k-points, bands at 97 k-points) and 8 s (180 k-points, bands at 53 k-points) on 16 vCPUs (AMD EPYC).", "r²SCAN single point with band energies, 4 runs (10 atoms): from 11 s (180 k-points, bands at 24 k-points) to 15 s (180 k-points, bands at 1 k-point) on 4 vCPUs (AMD EPYC), summing to 54 s.", "r²SCAN DFPT permittivity and Born charges with their ground state (10 atoms, 108 k-points, 160-point k-mesh for the field's response in a reduced basis, 504-point k-mesh for the sum of the electric susceptibility): 1.7 min on 16 vCPUs (AMD EPYC).", "BSE@r²SCAN singlet and triplet excitons with their ground state and RPA screening, 5 runs (10 atoms): from 13 s (24 k-points, 7 valence and 10 conduction bands, 174 empty bands in the screening, 50 eV screening cutoff) to 2.5 min (144 k-points, 7 valence and 10 conduction bands, 174 empty bands in the screening, 50 eV screening cutoff) on 16 vCPUs, summing to 4.3 min.", "BSE@G₀W₀@r²SCAN singlet exciton with its quasiparticle energies and ground state (10 atoms, 4×4×4 k-mesh, 7 valence and 10 conduction bands, 492 empty bands in the screening, 100 eV screening cutoff): 17 min on 16 vCPUs (Intel Xeon).", "Together these used 6.5 vCPU-hours."]}}